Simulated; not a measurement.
{"formula": "C2H20CdN6O12S2", "space_group": "P-1", "property": "orbital make-up of the electronic states", "method": {"name": "r²SCAN+rVV10, with Löwdin's projections of the states", "program": "our DFT code", "known_error": "In our tests on 61 crystals, our DFT code and VASP agreed within 0.05 eV on a centre and 1 point on a share nine times in ten, but another choice of orbitals often changes a share by 10 to 60% of itself, and typically moves a centre by 0.1 eV, or by 0.3 for an early metal's d and 0.7 for a metal's p."}, "notes": ["Our DFT code projects the states on free atoms' orbitals, made orthogonal by Löwdin's method, and our own script averages over energy, so counts and shares are approximate.", "A shell's centre is the mean energy of the middle 80% of its filled states, over all its element's atoms, and its marks are the means around their 10% and 90% points. Its count includes its share of the bonds, so a formally empty shell has one too.", "What a shell has below the lowest energy that is counted, as in the 2s bands of N, O and F, is left out, so its count can be short.", "In our tests against measurement (in arXiv:1505.05245 and arXiv:2007.11150), r²SCAN put the d states of Zn and Cd 1.6 to 3.2 eV too high.", "Energies are from the valence-band top, and states are counted down to −12 eV, or −17 for Cd 4d. A shell may have gaps between its marks, so its centre is a mean and needn't be a level. Weight in a distant band can pull a mark far out, and the centre too.", "The shares of the highest filled and the lowest empty state are means over any states that are degenerate with them. Those within 0.3 eV can differ, since a flatter band nearby can outweigh that state.", "The remaining notes are on the crystal's structure and ground state.", "In a crystal of molecules, the gap in r²SCAN+rVV10 was typically 35 to 45% narrower than by G₀W₀ in our tests."], "caution": "Some of these results are doubtful; see the notes after them.", "values": {"filled_shells": {"Cd 4d": {"electrons_per_atom": 10.0, "centre_eV": -5.95, "lower_mark_eV": -7.0, "upper_mark_eV": -3.7}, "C 2p": {"electrons_per_atom": 1.8, "centre_eV": -6.01, "lower_mark_eV": -8.6, "upper_mark_eV": -4.2}, "O 2p": {"electrons_per_atom": 5.0, "centre_eV": -3.14, "lower_mark_eV": -7.3, "upper_mark_eV": -0.5}, "N 2p": {"electrons_per_atom": 4.2, "centre_eV": -4.81, "lower_mark_eV": -9.2, "upper_mark_eV": -0.3}, "H 1s": {"electrons_per_atom": 0.4, "centre_eV": -7.23, "lower_mark_eV": -9.7, "upper_mark_eV": -5.2}, "S 3p": {"electrons_per_atom": 1.2, "centre_eV": -5.9, "lower_mark_eV": -7.4, "upper_mark_eV": -3.7}}, "shares_within_0.3_eV_of_the_valence_band_top_percent": {"N 2p": 49, "O 2p": 48, "Cd 4d": 1, "the rest": 1}, "shares_within_0.3_eV_of_the_conduction_band_bottom_percent": {"H 1s": 27, "O 2p": 6, "N 2p": 1, "C 2p": 1, "the rest": 66}, "shares_of_the_highest_filled_state_percent": {"N 2p": 87, "O 2p": 11, "the rest": 1}, "shares_of_the_lowest_empty_state_percent": {"H 1s": 29, "O 2p": 4, "the rest": 66}}, "structure": {"cell": {"a": 6.304, "b": 6.446, "c": 9.748, "alpha": 89.82, "beta": 97.56, "gamma": 110.19}, "sites": [["Cd", "1a", 0, 0, 0], ["C", "2i", 0.2228, 0.8421, 0.4893], ["O", "2i", 0.0386, 0.3276, 0.1064], ["O", "2i", 0.1501, 0.1529, 0.8086], ["O", "2i", 0.3244, 0.3905, 0.6327], ["O", "2i", 0.3251, 0.5488, 0.8581], ["O", "2i", 0.345, 0.0496, 0.132], ["O", "2i", 0.4393, 0.6741, 0.1672], ["N", "2i", 0.1946, 0.8202, 0.6221], ["N", "2i", 0.2444, 0.0333, 0.4309], ["N", "2i", 0.2242, 0.6682, 0.4158], ["H", "2i", 0.0814, 0.6091, 0.8905], ["H", "2i", 0.1849, 0.4506, 0.1153], ["H", "2i", 0.1608, 0.9357, 0.6774], ["H", "2i", 0.1876, 0.6768, 0.6664], ["H", "2i", 0.2676, 0.1681, 0.4928], ["H", "2i", 0.2659, 0.0491, 0.3295], ["H", "2i", 0.2449, 0.5429, 0.4726], ["H", "2i", 0.2959, 0.693, 0.3269], ["H", "2i", 0.4078, 0.9295, 0.135], ["H", "2i", 0.4698, 0.1924, 0.1295], ["S", "2i", 0.34, 0.3564, 0.7827]], "relaxed_in": "r²SCAN+rVV10", "starting_structure": "a measured one from the Crystallography Open Database"}, "ground_state": {"method": "r²SCAN+rVV10", "program": "our DFT code", "energy_above_hull_meV_per_atom": 40, "magnetic_order": "none"}, "notes_on_the_results": {"notes": ["The rest of the states lies in shells that aren't named, such as most elements' outer s, or in no orbital, as between the atoms. At the conduction-band bottom it is so large that the named shells are a poor description. Most metals' empty p shells aren't projected on, so their neighbours' counts and shares take in part of that weight.", "The remaining notes are on the crystal's structure and ground state.", "Learned potentials relaxed some other structures of this formula and put them higher, and DFT didn't calculate them, so one may still be lower."]}, "run_times": {"this_property": ["Our DFT code, r²SCAN+rVV10 single point with density of states (43 atoms, 60 k-points, 540-point k-mesh for the density of states): 83 s on 16 vCPUs (AMD EPYC)."]}}